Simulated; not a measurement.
{"formula": "Ca2N", "space_group": "R-3m", "property": "the elastic constants, and the bulk, shear and Young's moduli", "method": {"name": "small strains, starting from the crystal as relaxed in PBEsol", "program": "our DFT code", "run_in": "PBEsol", "as_run": ["Our DFT code strained the relaxed crystal, in PBEsol."], "by_quantity": ["bulk modulus: PBEsol, Hill's mean"], "in_general": "The cell is strained slightly along each independent direction, its atoms are relaxed, and the elastic constants are read from the stresses, in the ground state's own method and magnetic order. The moduli are Hill's means for a dense polycrystal at 0 K. They say how a perfect crystal gives at first, and nothing of when it yields or breaks. Our DFT code, VASP or ABINIT gives the forces and stresses, and our own scripts fit the constants to them. Outside our DFT code they also relax the atoms, and they correct VASP's stress for its cutoff."}, "notes": ["Our DFT code strained the relaxed crystal, in PBEsol."], "caution": "Some of these results are doubtful; see the notes after them.", "values": {"bulk_modulus_in_GPa": 36, "shear_modulus_in_GPa": 16, "Young's_modulus_in_GPa": 41}, "structure": {"cell": {"a": 3.557, "c": 19.052}, "sites": [["Ca", "6c", 0, 0, 0.268], ["N", "3a", 0, 0, 0]], "relaxed_in": "PBEsol", "starting_structure": "a measured one from the Crystallography Open Database"}, "notes_on_the_results": {"notes": ["Elastic constants in GPa (atoms relaxed under strains of about 2%, x along a and y in the plane of a and b): C₁₁ = 105, C₁₂ = 29.3, C₁₃ = 6.0, C₃₃ = 56.6, C₄₄ = 3.5, C₁₄ = −1.4.", "A polycrystal, by Hill's mean: bulk modulus 36.3 GPa, shear modulus 15.8 GPa, Young's modulus 41.5 GPa, Poisson's ratio 0.31. The crystal is so anisotropic that the mean is only a rough guide, since Reuss's and Voigt's bounds put the shear modulus between 7.6 and 24.1 GPa."]}, "run_times": {"this_calculation": ["Our DFT code, PBEsol relaxation in a fixed cell for the elastic constants, 4 runs (3 atoms, 21×21×21 k-mesh): from 41 s to 65 s (both of those: 5 steps) on 16 vCPUs (AMD EPYC), summing to 3.6 min."]}}